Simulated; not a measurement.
{"formula": "Pd8CuP2", "space_group": "C2/m", "property": "optical response and colour of a metal", "method": {"name": "r²SCAN", "program": "dft", "known_error": "In our tests on 21 metals, its reflectance near 633 nm missed the measured one by 4 percentage points in the median, but by 19 to 28 in copper, TiN and AuAl₂, and in an earlier test by 38 in VN."}, "notes": ["The spectrum is that of independent particles, without local fields or spin–orbit coupling. The free electrons' damping isn't calculated, but taken as 0.1 eV. The transitions between bands are smeared by 0.1 eV, and their lifetimes, which would smooth peaks and dips, are left out.", "A reflectance is a flat surface's at normal incidence, and the colour is that of its mirror reflection in daylight. They and ε are means over polarisations. The film is free-standing and has that mean ε, and the sunlight is AM1.5G. The sphere is far smaller than the wavelength, and a value for a range is a mean over photon energy.", "The lowest plasmon is taken as the first energy at which ε₁ rises through zero with an ε₂ under 2, or under 5 if that zero is sharp. The strongest peak of energy loss can lie far higher. Over 8 eV ε₁ often grazes zero, so the plasmon can be many eV wide, and another zero could have counted. Its energy hasn't been tested against measurement."], "structure": {"cell": {"a": 7.23, "b": 10.6, "c": 4.349, "beta": 105.17}, "sites": [["Pd", "4g", 0, 0.2429, 0], ["Pd", "4i", 0.3767, 0, 0.1855], ["Pd", "8j", 0.1957, 0.1284, 0.5905], ["Cu", "2a", 0, 0, 0], ["P", "4h", 0, 0.3219, 0.5]], "relaxed_in": "r²SCAN", "starting_structure": "a calculated one from the Alexandria database"}, "values": {"unscreened_plasma_energy_of_free_electrons_eV": 4.12, "least_unscreened_plasma_energy_over_polarisations_eV": 3.8, "polarisation_of_plasmon_and_onset": "in the direction in which the crystal conducts best", "lowest_plasmon_eV": 15.73, "interband_onset_eV": null, "reflectance_percent": {"450 nm": 53, "550 nm": 55, "633 nm": 58, "650 nm": 58}, "permittivity_at_633_nm": {"ε1": -4.7, "ε2": 19}, "interband_ε2": {"0.5 eV": 75, "0.75 eV": 47, "1 eV": 35, "1.25 eV": 27, "1.5 eV": 24, "2 eV": 18, "3 eV": 10, "5 eV": 5.8}, "plasmonic_quality_−ε1/ε2_at_633_nm": 0.25, "colour_CIELAB": {"L*": 80, "a*": 0, "b*": 3, "C*": 3}, "sunlight_absorbed_by_an_opaque_piece_percent": 38, "daylight_through_a_10_nm_film_percent": 26, "width_of_hyperbolic_range_eV": 0.0, "absorption_of_a_small_sphere_in_water_um2_per_um3": {"400 to 700 nm": 19, "700 to 1350 nm": 5.3}, "mean_interband_ε2_from_800_to_2500_nm": 38}, "ground_state": {"method": "r²SCAN", "program": "dft", "energy_above_hull_meV_per_atom": 26, "magnetic_order": "none"}, "notes_on_the_results": {"notes": ["The free electrons' plasma energy is 4.12 eV (4.4 at 31° from c, 4.2 along b and 3.8 at 47° from a). The plasmon is given for light polarised in the direction in which the crystal conducts best. That polarisation's ε₁ first rises through zero at 4.33 eV, but with an ε₂ of 6.4 that is too damped to count as a plasmon. The lowest zero that is sharp, or has little loss, is the plasmon at 15.73 eV.", "For light polarised in the direction in which the crystal conducts best, the ε₂ of the transitions between bands is already over 1 at 0.3 eV, the lowest energy that is looked at, so no onset is given. A clear window, in which it stays under 1 just above the plasmon, is looked for only where the plasmon lies under 5 eV.", "At 633 nm, depending on the polarisation, the reflectance runs from 57 to 59%, a contrast of 3 points by the unrounded values.", "The absorption of a small sphere of it in water has no strong, clear peak between 0.5 and 5 eV, but rises to 73 μm² per μm³ by 5 eV. The sphere's plasmon needs ε₁ near −3.5 and a small ε₂.", "From 4.26 eV to 6.13 eV, ε₁ is negative for one polarisation and positive for another, and that is the widest of several such stretches. But to count as hyperbolic it has to be larger in size than ε₂ in both, and no such range is 0.05 eV wide. Within that stretch it comes nearest at 5.60 eV, where ε is −0.50 + 5.2i along b and 0.86 + 5.5i at 51° from c."]}, "run_times": {"this_property": ["r²SCAN single point with independent-particle optics (11 atoms, 360 k-points, 180-point k-mesh for the optics, 178 bands, k·p interpolation between the k-points): 39 s on 16 vCPUs (AMD EPYC)."]}}